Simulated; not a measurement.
{"formula": "Ba3Au2Sn3", "space_group": "Cmcm", "property": "orbital make-up of the electronic states", "method": {"name": "r²SCAN, with Löwdin's projections of the states", "program": "our DFT code", "known_error": "In our tests on 61 crystals, our DFT code and VASP agreed within 0.05 eV on a centre and 1 point on a share nine times in ten, but another choice of orbitals often changes a share by 10 to 60% of itself, and typically moves a centre by 0.1 eV, or by 0.3 for an early metal's d and 0.7 for a metal's p."}, "notes": ["Our DFT code projects the states on free atoms' orbitals, made orthogonal by Löwdin's method, and our own script averages over energy, so counts and shares are approximate.", "A shell's centre is the mean energy of the middle 80% of its filled states, over all its element's atoms, and its marks are the means around their 10% and 90% points. Its count includes its share of the bonds, so a formally empty shell has one too.", "Energies are from the Fermi level, and states are counted down to −12 eV, or −17 for Ba 5p, Sn 5s and Sn 5p. A shell may have gaps between its marks, so its centre is a mean and needn't be a level. Weight in a distant band can pull a mark far out, and the centre too.", "Densities of states are of both spins, and are converged to about 5%, except beside narrow peaks and in dips. Those at the Fermi level are averaged over about 0.1 eV, so beside a steep edge they take in its tail.", "The rest of the states lies in shells that aren't named, such as most elements' outer s, or in no orbital, as between the atoms. Most metals' empty p shells aren't projected on, so their neighbours' counts and shares take in part of that weight.", "The empty d shell of Ba is projected on for the shares, and not for the counts.", "The d shell of Ba is wide enough to take in part of the neighbours' states, so its weight at the Fermi level can be too high.", "These states are calculated without spin–orbit coupling, which would split Au 5d, Ba 5p and Sn 5p."], "structure": {"cell": {"a": 4.731, "b": 12.77, "c": 17.853}, "sites": [["Ba", "4c", 0, 0.0691, 0.25], ["Ba", "8f", 0, 0.3546, 0.0964], ["Au", "8f", 0, 0.3529, 0.623], ["Sn", "4c", 0, 0.7802, 0.25], ["Sn", "8f", 0, 0.0829, 0.0523]], "relaxed_in": "r²SCAN", "starting_structure": "a calculated one from the Alexandria database"}, "values": {"filled_shells": {"Ba 5p": {"electrons_per_atom": 6.0, "centre_eV": -13.77, "lower_mark_eV": -13.9, "upper_mark_eV": -13.6}, "Au 5d": {"electrons_per_atom": 9.7, "centre_eV": -4.42, "lower_mark_eV": -5.0, "upper_mark_eV": -3.8}, "Sn 5s": {"electrons_per_atom": 1.7, "centre_eV": -6.96, "lower_mark_eV": -8.5, "upper_mark_eV": -2.9}, "Sn 5p": {"electrons_per_atom": 3.5, "centre_eV": -1.7, "lower_mark_eV": -5.3, "upper_mark_eV": -0.3}}, "states_at_the_fermi_level_per_eV_per_atom": 0.73, "mean_states_per_eV_per_atom_in_ranges_from_the_fermi_level": {"−1.5 to 0 eV": 0.71, "−0.3 to 0 eV": 0.68, "0 to 0.3 eV": 0.5, "0 to 1.5 eV": 0.49}, "shares_at_the_fermi_level_percent": {"Sn 5p": 55, "Ba 5d": 32, "Au 5d": 4, "Sn 5s": 1, "the rest": 7}, "states_at_the_fermi_level_per_eV_per_atom_of_its_element": {"Ba 5d": 0.63, "Au 5d": 0.13, "Sn 5s": 0.018, "Sn 5p": 1.06}}, "ground_state": {"method": "r²SCAN", "program": "our DFT code", "energy_above_hull_meV_per_atom": 43, "magnetic_order": "none"}, "notes_on_the_results": {"notes": ["Within 1.5 eV of the Fermi level the density of states, per eV and atom and averaged over about 0.1 eV, is highest (0.96) at −0.60 eV. It stays above half of that from −1.43 to +0.18 eV. Within 1.5 eV of the Fermi level it is lowest (0.13) at +0.60 eV."]}, "run_times": {"this_property": ["Our DFT code, r²SCAN single point with density of states, 2 runs (16 atoms, 192 k-points, 900-point k-mesh for the density of states): 71 s to 2.2 min each on 16 vCPUs.", "Of these, the runs added for the analysis of the shells (methods run: r²SCAN) used 19 vCPU-minutes.", "Of these, the runs added for the analysis of the Fermi level (methods run: r²SCAN) used 35 vCPU-minutes.", "A calculation may also rest on runs that weren't added for it."]}}